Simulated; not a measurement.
{"formula": "NiAu2F8", "space_group": "C2", "property": "magnetic ground state among collinear orders", "method": {"name": "r²SCAN+U+rVV10 (U = 2.4 eV on Ni)", "program": "dft", "known_error": "On oxides and halides with a U in our tests, it told rightly whether a magnet has a net moment or is an antiferromagnet in 158 of 184, missed measured ordered moments by 0.3 μB on average, and gave an order to 10 of 11 that really have none. Its competing phases and elements may have used any of our builds. Put on one zero, their energies agreed within 0.13 meV per atom in nine of ten, but about one magnetic run in fifty ended in another state."}, "notes": ["The moments are spins alone, and a site's is that within a sphere whose radius is about 0.4 of its atom's shortest bond.", "A label such as F1 counts that element's sites, in the structure's order.", "The values with spin–orbit coupling rest on a further run, with no atom moved and the spins started along c. All the others leave it out.", "In our tests on five chlorides and bromides, the gap in r²SCAN with a U was up to 1.5 eV too narrow. We have tested no fluoride, whose gap may be several eV too narrow.", "With spin–orbit coupling a gap in r²SCAN+U+rVV10 is usually too narrow, so it needn't be nearer the real one than the gap without."], "caution": "Some of these results are doubtful; see the notes after them.", "structure": {"cell": {"a": 11.191, "b": 5.324, "c": 5.1, "beta": 92.6}, "sites": [["Ni", "2a", 0, 0, 0], ["Au", "4c", 0.1894, 0.4461, 0.7652], ["F", "4c", 0.0408, 0.2647, 0.7454], ["F", "4c", 0.0924, 0.7566, 0.7872], ["F", "4c", 0.1559, 0.1103, 0.2077], ["F", "4c", 0.221, 0.6434, 0.2714]], "relaxed_in": "r²SCAN+U+rVV10 (U = 2.4 eV on Ni)", "starting_structure": "a calculated one from the Alexandria database"}, "values": {"magnetic_order": "antiferromagnetic", "kind_of_order_is_decided_in_this_method": true, "net_moment_μB_per_formula_unit": 0.0, "site_moments_μB": {"Ni": [1.74, -1.74], "F1": [0.03, -0.03]}, "with_spin_orbit": {"sizes_of_spin_moments_μB": {"Ni": 1.74}}, "without_it_on_the_same_k_points": {"sizes_of_spin_moments_μB": {"Ni": 1.74}}, "list_of_orders": [{"order": "the ground state's order (spins opposed in all of the Ni–Ni pairs at 5.10 Å, none at 5.32 Å and all at 6.20 Å)", "energy_meV_per_magnetic_atom": -0.6}, {"order": "spins opposed in none of the Ni–Ni pairs at 5.10 Å, none at 5.32 Å and all at 6.20 Å", "energy_meV_per_magnetic_atom": -0.6}, {"order": "spins opposed in all of the Ni–Ni pairs at 5.10 Å, all at 5.32 Å and half at 6.20 Å", "energy_meV_per_magnetic_atom": -0.1}, {"order": "spins opposed in none of the Ni–Ni pairs at 5.10 Å, all at 5.32 Å and half at 6.20 Å", "energy_meV_per_magnetic_atom": -0.1}, {"order": "parallel spins", "energy_meV_per_magnetic_atom": 0}]}, "ground_state": {"method": "r²SCAN+U+rVV10", "program": "dft", "energy_above_hull_meV_per_atom": 48}, "notes_on_the_results": {"notes": ["By their coarse meshes of k-points, the list's energies can be several meV off.", "The lowest orders that were compared lie within 1 meV per magnetic atom of each other, so in this method the crystal would order only below about 10 K, if at all, unless other pairs of spins couple more strongly.", "The crystal lies 48 meV per atom above another structure of this formula, a measured one (COD 1510404) in space group P2_1/c.", "Spins are opposed in all of the Ni–Ni pairs at 5.10 Å and in none at 5.32 Å.", "This is the lowest state found from seven collinear starts. The list's distances and energies, per Ni, are from rougher runs with fewer k-points, on the structure relaxed from parallel spins. With the full k-points, and relaxed only where that promised a gain, this state lies 0.6 meV per Ni below parallel spins. Relaxing this order promised next to no gain, so its structure is the one to which the parallel start relaxed. The list leaves out further states, from −0.1 up."]}}